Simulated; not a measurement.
{"formula": "Y2Ni3Si5", "space_group": "Ibam", "property": "relaxed structure and formation energy", "method": {"name": "r²SCAN", "program": "dft", "known_error": "On alloys and other crystals with few anions or none in our tests, it missed measured formation enthalpies by 0.05 eV per atom and volumes by 1.5% on average. Its competing phases and elements may have used one too. Put on one zero, their energies agreed within 0.13 meV per atom in nine of ten, but about one magnetic run in fifty ended in another state."}, "notes": ["A learned potential took the relaxation's first steps, and DFT finished it. No distortion of lower symmetry was looked for, except any that an order of spins or orbitals brings, so the crystal may be unstable against one.", "The hull is built from a list of measured and predicted phases of these elements, in the same method. Most of those were relaxed by a learned potential and then loosely by DFT, which in a few left the potential's cell as it was.", "In our tests the cohesive energies of 22 transition metals missed by 0.4 eV per atom on average, and a compound carries its elements' errors in proportion.", "The states at the Fermi level are averaged over about 0.1 eV.", "A label such as Ni1 counts that element's sites, in the structure's order.", "The formation energy is relative to hcp Y (ferromagnetic in r²SCAN, unlike the real metal; the moments lower it by about 40 meV per atom), ferromagnetic fcc Ni and diamond Si.", "Our list of phases has no other structure of this formula, so none was compared."], "values": {"formation_energy_eV_per_atom": -0.807, "energy_above_hull_meV_per_atom": 0, "cohesive_energy_eV_per_atom": 5.36, "band_gap_eV": 0.0, "states_at_fermi_level_per_eV_per_atom": 0.25, "unenhanced_sommerfeld_coefficient_mJ_per_K2_per_mol_of_atoms": 0.58, "density_g_per_cm3": 5.52, "volume_Å3_per_atom": 14.88, "magnetic_order": "none", "dimensions_of_bonding": 3, "is_polar": false, "nearest_neighbours_Å": {"Ni–Si": 2.27, "Y–Si": 2.85}, "neighbours": {"Y": "10 Si at 2.85 to 3.11 Å and 6 Ni at 2.97 to 3.22 Å", "Ni1": "6 Si (4 at 2.34 and 2 at 2.61 Å), 2 Ni at 2.82 Å and 4 Y at 3.22 Å", "Ni2": "5 Si (1 at 2.27, 2 at 2.29 and 2 at 2.31 Å) and 4 Y (1 at 2.97, 2 at 3.06 and 1 at 3.15 Å)", "Si1": "4 Ni at 2.31 Å, 4 Si (2 at 2.82 and 2 at 2.92 Å) and 4 Y at 3.03 Å", "Si2": "3 Ni (2 at 2.29 and 1 at 2.61 Å), 2 Si at 2.46 Å and 4 Y (2 at 3.05 and 2 at 3.11 Å) [3 more Si at 2.82 to 2.92 Å]", "Si3": "3 Ni (1 at 2.27 and 2 at 2.34 Å), 2 Si at 2.46 Å and 4 Y (1 at 2.85, 1 at 3.00 and 2 at 3.03 Å)"}, "shortest_distances_of_other_pairs_Å": {"Y–Y": 3.87}, "lowest_mixture_of_other_formulas": [{"formula": "Y2Ni3Si6", "space_group": "Cmmm", "share_of_atoms": 0.55, "formation_energy_eV_per_atom": -0.749, "structure_is_from": "our own calculations"}, {"formula": "YNi2Si2", "space_group": "I4/mmm", "share_of_atoms": 0.25, "formation_energy_eV_per_atom": -0.873, "structure_is_from": "the Materials Project"}, {"formula": "YNiSi2", "space_group": "Cmcm", "share_of_atoms": 0.2, "formation_energy_eV_per_atom": -0.872, "structure_is_from": "the Materials Project"}], "energy_above_that_mixture_meV_per_atom": -3}, "structure": {"cell": {"a": 9.553, "b": 11.052, "c": 5.637}, "sites": [["Y", "8j", 0.2371, 0.3693, 0], ["Ni", "4a", 0, 0, 0.25], ["Ni", "8j", 0.1136, 0.6334, 0], ["Si", "4b", 0.5, 0, 0.25], ["Si", "8g", 0, 0.236, 0.25], ["Si", "8j", 0.1503, 0.108, 0]], "relaxed_in": "r²SCAN", "before_relaxation": {"source": "a calculated one from the Materials Project", "space_group": "Ibam", "cell": {"a": 9.588, "b": 11.139, "c": 5.659}, "sites": [["Y", "8j", 0.2368, 0.3689, 0], ["Ni", "4a", 0, 0, 0.25], ["Ni", "8j", 0.112, 0.6342, 0], ["Si", "4b", 0.5, 0, 0.25], ["Si", "8g", 0, 0.2335, 0.25], ["Si", "8j", 0.1524, 0.1075, 0]]}}, "measured": ["Measurements find no magnetic order, down to 4.2 K (quoted by Samsel-Czekała and Winiarski, arXiv:1409.1866, 2014)."], "notes_on_the_results": {"notes": ["The relaxed crystal is itself among the listed phases, one from the Materials Project, and the Materials Project or the COD lists a sample in its space group.", "No lower state came from starting with parallel spins.", "Its electrons could fill whole bands, but these overlap the next by at least 0.81 eV."]}, "run_times": {"relaxation_and_ground_state": ["r²SCAN single point, 2 runs (20 atoms): 16 s (144 k-points, light settings) and 18 s (32 k-points, spin-polarised) on 4 vCPUs (AMD EPYC).", "r²SCAN single point, 3 runs (20 atoms): from 9 s (144 k-points, spin-polarised, light settings) to 15 s (360 k-points) on 16 vCPUs (AMD EPYC), summing to 37 s.", "r²SCAN relaxation (20 atoms, 144 k-points, 5 steps): 15 s on 16 vCPUs (AMD EPYC).", "r²SCAN single point with band energies, 4 runs (20 atoms, 144 k-points): from 7 s (bands at 34 k-points) to 39 s (bands at 427 k-points) on 16 vCPUs (AMD EPYC), summing to 69 s.", "Together these used 35 vCPU-minutes."]}}